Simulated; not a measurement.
{"fragment": "CHOH", "formula": "CH2O", "covered_by": "(CH3)3CN*, 3 in the cell, or 1.7 a nm²", "face": "Mo(110)", "about": "Part of a network of reactions for the thermal atomic layer deposition of Mo on itself. The slab was cut from the crystal at rev-vdW-DF2's lattice (a = 3.149 Å), and is 6.7 Å thick, with its lowest 50% of atoms held. In rev-vdW-DF2's tests of this slab with Cl, CO and an adatom, a finer k-mesh than the energies' moved an energy of adsorption by up to 0.03 eV (1.5%), a wider cell (where the site was the same) by 0.02 eV (0.8%), and more held layers by 0.02 eV (0.9%), where the percentages are of those energies' mean size. ", "method": "Plane-wave PAW DFT in our DFT code. rev-vdW-DF2 made the structures and vibrations, from starts that learned potentials proposed, and r²SCAN+rVV10, optB88-vdW and RPBE are single points on those structures. optB88-vdW is close kin to rev-vdW-DF2, so their agreement shows little. RPBE has no dispersion, so it binds large fragments too weakly, to the slab and to each other. A star marks what is adsorbed. Energies are electronic, with no zero-point energy unless they say so. PET-MAD ran with D3 dispersion. The slab is Mo100, with its lowest 50 atoms held, in a cell of 1.75 nm² by 25 Å, with a dipole correction. Its k-mesh is 2×2 shifted for structures and 3×3 for energies, which are extrapolated from a Gaussian smearing of 0.2 eV. Each energy had a search for lower electronic states. rev-vdW-DF2's also tested for a magnet, and the other methods have spin only where it found one. In a bond or a structure the slab's atoms are marked (s) and the layer's (l), and z is from the slab's highest atom under the layer alone. Atoms count as bonded within 1.22 times the sum of their covalent radii plus 0.1 Å, and hollows of different stacking aren't told apart. Wavenumbers are with the slab held still, so by the reduced mass the stretch of a bond to one of its atoms is too low, by up to about half where that atom is much the lighter. The layer is held still too, so the stretch of a heavy atom's bond to one of its light atoms can be several times too low. The layer's copies are spectators, and whatever the equation names is added to them. Every structure has that same count, which stay whole on the slab but are arranged anew, and its energy is taken against the layer alone, as its own search arranged it, which needn't be the lowest way. What is added can squeeze the spectators into the rest of a small cell, which can cost more than on a wide face at this coverage. Only a metal atom that is added, bare or in a complex, may bond to spectators, and not if one of its ligands is their like. Any other bond to one counts as another species, and so as another step. Whether such a layer would form, or last at a process's temperature, isn't tested here.", "the_layer_alone_in_rev-vdW-DF2": {"copies_by_their_bonds": {"N to 3 Mo": 3}}, "known_errors": ["Against 9 binding energies of H, O and small molecules on Ru, Rh and Ir, derived from measurements, the mean absolute error was 0.33 eV (29% of the mean size) in rev-vdW-DF2, 0.49 (43%) in r²SCAN+rVV10, 0.33 (29%) in optB88-vdW and 0.29 (25%) in RPBE. In rev-vdW-DF2, all of them were too strong. RPBE's error is mostly that of NH₃ and two alkanes, which it binds too weakly or not at all. In rev-vdW-DF2, 7 differences between them of over 0.2 eV (0.61 on average) were 25% off, and 100% had the right sign. So rev-vdW-DF2 missed our pass mark (0.2 eV and 25%, with differences under 50% off and 85% right in sign). Trends between faces are barely tested. No measured case had a halogen, a precursor or a large ligand, or was on Mo or a compound.", "That check is of clean faces. Among spectators only two values were checked, water's binding among O on Ru and CO's barrier to burning among O on Rh (with 0.44 of a layer, against the measured 0.5), and the mean absolute error was 0.18 eV (20% of the mean size) in rev-vdW-DF2, 0.33 (37%) in r²SCAN+rVV10, 0.18 (21%) in optB88-vdW and 0.27 (30%) in RPBE. These are too few for a pass.", "A lower arrangement may exist. A fragment that is no step's reactant has seldom had such a start.", "Of 161 random states and tops on covered faces, a search twice as long from another seed found one lower by over 0.1 eV for 29 (18%), by 1.12 eV at most, and only a higher one for 25. It found one for 1 of the 2 that had none.", "In 14 random cases with no spin in the narrower cells, VASP's r²SCAN+rVV10 gave the saddles' heights over their two ends within 0.008 eV of this program's on average (1.0% of their mean size), and 0.04 eV at worst."], "search": "The learned potential PET-MAD relaxed 73 starts, and then 32 changes to the lowest. Some were set aside, as it broke up (3 starts). Another learned potential relaxed the lowest again. DFT relaxed 4 of the proposed structures.", "reaction": "CH4(g) + H2O(g) → CHOH* + 2 H2(g)", "its_energy_eV": {"covered": {"rev-vdW-DF2": 0.92, "r²SCAN+rVV10": 0.97, "optB88-vdW": 0.94, "RPBE": 1.72, "range": "0.80 eV, 70% of their mean size (0.05 eV without RPBE)", "signs": "agree"}}, "in_rev-vdW-DF2": {"bonded": "C to 3 Mo; H to 1 Mo; O to 1 Mo", "bonds_to_the_slab_Å": {"C1–Mo(s)": [2.11, 2.21, 2.29], "H2–Mo(s)": [2.06], "O3–Mo(s)": [2.31]}, "own_bonds_Å": {"C1–H2": 1.15, "C1–O3": 1.46, "O3–H4": 0.98}, "bader_charge_e": -0.79, "bader_charges_e": {"C1": -0.29, "H2": -0.02, "O3": -1.04, "H4": 0.56}, "work_function_eV": {"the_layer_alone": 3.92, "with_it": 3.83}, "wavenumbers_cm-1": "145 178 276 328 464 555 589 863 1134 1298 2408 3474", "to_the_nearest_spectators_Å": ["H2–H(l) 2.89", "O3–H(l) 2.94", "H4–H(l) 4.37"], "structure_Å": "C1 0.00 0.00 1.42; H2 0.17 1.01 1.94; O3 -1.00 -0.67 2.24; H4 -0.64 -1.57 2.42; Mo(s) -1.59 -0.87 0.02; Mo(s) 1.25 -0.94 0.00; Mo(s) 0.23 1.67 -0.01; H(l) -0.56 3.61 3.00; H(l) -3.57 0.53 2.99; H(l) -3.44 -4.87 2.99"}, "notes": ["So that value says nothing of the layer's effect, and isn't given."], "run_times": ["a search for a fragment's layers with the learned potential PET-MAD (226 atoms): 4,236 s on 16 vCPUs (AMD EPYC).", "anneals by molecular dynamics, and relaxations with a learned potential, and not DFT (142 atoms): 165 s on one shared H100.", "relaxations with a learned potential, and not DFT, 2 runs (142 to 146 atoms): 2 s each on one shared H100.", "rev-vdW-DF2 relaxation of a slab in our DFT code, 8 runs (142 to 146 atoms): 279 to 4,018 s each on 16 vCPUs (AMD EPYC, Intel Xeon).", "rev-vdW-DF2 single point on a slab in our DFT code, with a search for lower electronic states, 2 runs (142 atoms): 83 to 881 s each on 16 vCPUs (AMD EPYC).", "a search for a fragment's poses with the learned potential PET-MAD (104 atoms): 204 s on 16 vCPUs (Intel Xeon).", "a search for a fragment's poses among spectators with the learned potential PET-MAD (146 atoms): 888 s on 16 vCPUs (Intel Xeon).", "r²SCAN+rVV10 single point on a slab in our DFT code, with a search for lower electronic states, 2 runs (142 to 146 atoms): 296 to 430 s each on 16 vCPUs (AMD EPYC).", "optB88-vdW single point on a slab in our DFT code, with a search for lower electronic states, 2 runs (142 to 146 atoms): 107 to 129 s each on 16 vCPUs (AMD EPYC).", "RPBE single point on a slab in our DFT code, with a search for lower electronic states, 2 runs (142 to 146 atoms): 97 to 132 s each on 16 vCPUs (AMD EPYC).", "a run of our DFT code that needed more memory (146 atoms): 1,211 s on 16 vCPUs (Intel Xeon).", "rev-vdW-DF2 single point on a slab in our DFT code, with a search for lower electronic states (146 atoms): 455 s on 32 vCPUs (Intel Xeon).", "rev-vdW-DF2 force constants of an adsorbate by finite differences in our DFT code (146 atoms): 1,371 s on 16 vCPUs (Intel Xeon)."]}